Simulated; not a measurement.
{"fragment": "AlH2(CH2CHCH2)", "formula": "AlC3H7", "face": "RhAl(110)", "about": "Part of a network of reactions for the thermal atomic layer deposition of RhAl on itself. The slab was cut from the crystal at rev-vdW-DF2's lattice (a = 2.990 Å), and is 6.4 Å thick, with its lowest 50% of atoms held and Al and Rh outermost. In rev-vdW-DF2 it had the lowest surface energy of 8 endings of 5 low-index faces that aren't polar, each in its smallest cell, at chemical potentials midway between those of the film's equilibria with its two neighbouring solids. In rev-vdW-DF2's tests of this slab with Cl, CO and an adatom, a finer k-mesh than the energies' moved an energy of adsorption by up to 0.04 eV (2.3%), a wider cell (where the site was the same) by 0.009 eV (0.5%), and more held layers by 0.06 eV (3.7%), where the percentages are of those energies' mean size.", "method": "Plane-wave PAW DFT. rev-vdW-DF2 made the structures and vibrations, from starts that learned potentials proposed, and r²SCAN+rVV10, optB88-vdW and RPBE are single points on those structures. optB88-vdW is close kin to rev-vdW-DF2, so their agreement shows little, and RPBE has no dispersion, so it binds large fragments too weakly. A star marks what is adsorbed. Each fragment is alone in its cell on a clean face, where a film that grows is crowded and rough. Energies are electronic, with no zero-point energy unless they say so. The slab is Al32Rh32, with its lowest 32 atoms held, in a cell of 1.01 nm² by 25 Å, with a dipole correction. Its k-mesh is 2×2 shifted for structures and 3×3 for energies, which are extrapolated from a Gaussian smearing of 0.2 eV. Each energy had a search for lower electronic states. rev-vdW-DF2's also tested for a magnet, and the other methods have spin only where it found one. Free molecules and solids were relaxed in rev-vdW-DF2 too, in cells and meshes of their own, and each method has one cutoff for them and the slab. Atoms count as bonded within 1.22 times the sum of their covalent radii plus 0.1 Å, and hollows of different stacking aren't told apart. Wavenumbers are with the slab held still, so by the reduced mass the stretch of a bond to one of its atoms is too low, by up to about half where that atom is much the lighter.", "search": "The learned potential PET-MAD relaxed 112 starts, which were made by docking it at random sites. It then tried 64 changes to the lowest. Another learned potential relaxed 144 more starts. DFT relaxed 5 of the proposed structures.", "known_errors": ["Against 9 binding energies of H, O and small molecules on Ru, Rh and Ir, derived from measurements, the mean absolute error was 0.33 eV (29% of the mean size) in rev-vdW-DF2, 0.49 (43%) in r²SCAN+rVV10, 0.33 (29%) in optB88-vdW and 0.29 (25%) in RPBE. In rev-vdW-DF2, all of them were too strong. RPBE's error is mostly that of NH₃ and two alkanes, which it binds too weakly or not at all. In rev-vdW-DF2, 7 differences between them of over 0.2 eV (0.61 on average) were 25% off, and 100% had the right sign. So rev-vdW-DF2 missed our pass mark (0.2 eV and 25%, with differences under 50% off and 85% right in sign). Trends between faces are barely tested. No measured case had a halogen, a precursor or a large ligand, or was on Mo or a compound.", "In all 26 whole reactions that were checked against tabulated enthalpies (of metal halides, carbonyls and RuO₄), all four methods put the way from the gaseous precursor to the film too far uphill, by a mean 1.6 to 1.9 eV a molecule (47% to 57% of the mean size). Their spread doesn't show this error, and how it's shared among the steps is unknown.", "A random 75 early fragments were searched again, about three times as hard and from another seed. In rev-vdW-DF2 that found a state over 0.1 eV lower (3% of a mean formation energy) in 6 of them, by at most 0.8 eV. The larger ones among them had had about 50 to 65 starts on PET-MAD, where later ones have 112."], "first_starts_that_became_something_else_on_PET-MAD": {"AlH(CH2CHCH2)* + H*": 24, "Al(CH2CHCH2)* + 2 H*": 5, "AlH(CH3CHCH2)*": 1}, "adsorption_energy_eV": {"reaction": "AlH2(CH2CHCH2)(g) → AlH2(CH2CHCH2)*", "rev-vdW-DF2": -3.23, "r²SCAN+rVV10": -3.65, "optB88-vdW": -3.08, "RPBE": -2.44, "range": "1.21 eV, 39% of their mean size (0.57 eV without RPBE)", "signs": "agree"}, "formation_energy_eV": {"reaction": "Al(solid) + 3 CH4(g) → AlH2(CH2CHCH2)* + 2.5 H2(g)", "rev-vdW-DF2": 0.87, "r²SCAN+rVV10": 0.85, "optB88-vdW": 0.83, "RPBE": 1.91, "range": "1.08 eV, 97% of their mean size (0.04 eV without RPBE)", "signs": "agree"}, "desorption": {"about": "Whole, by detailed balance with an ideal gas, assuming that every collision sticks with no barrier, on 15 sites a nm². It may react sooner. The adsorbate's atoms vibrate harmonically on a rigid slab, with imaginary modes and those under 50 cm⁻¹ raised to that, which understates the entropy of what is loosely bound.", "°C": [200, 300, 400], "rev-vdW-DF2_zero_point_change_on_adsorbing_eV": -0.01, "free_energy_of_adsorption_at_10_Pa_eV": {"rev-vdW-DF2": [-1.99, -1.74, -1.49], "r²SCAN+rVV10": [-2.41, -2.17, -1.92], "optB88-vdW": [-1.84, -1.59, -1.34], "RPBE": [-1.2, -0.95, -0.71]}, "log10_rate_constant_per_s": {"rev-vdW-DF2": [-17.2, -11.4, -7.3], "r²SCAN+rVV10": [-21.7, -15.1, -10.5], "optB88-vdW": [-15.6, -10.0, -6.2], "RPBE": [-8.8, -4.5, -1.4], "range": [12.9, 10.6, 9.1], "range_without_RPBE": [6.1, 5.1, 4.3]}}, "in_rev-vdW-DF2": {"bonded": "Al to 2 Al and 2 Rh; H to 1 Rh (×2)", "bonds_to_the_slab_Å": {"Al1–Rh(s)": [2.44, 2.44], "Al1–Al(s)": [2.89, 3.0], "H10–Rh(s)": [1.65], "H11–Rh(s)": [1.65]}, "own_bonds_Å": {"Al1–C2": 1.98, "Al1–C5": 2.48, "C2–C5": 1.49, "C5–C7": 1.35, "Al1–H10": 2.01, "Al1–H11": 2.01}, "bader_charge_e": 0.7, "bader_charges_e": {"Al1": 1.96, "C2": -0.63, "C5": -0.1, "C7": -0.09}, "work_function_eV": {"clean": 5.05, "with_it": 4.45}, "d_band_centre_of_the_bonded_atoms_when_clean_eV": -1.61, "largest_move_of_a_slab_atom_Å": 0.18, "wavenumbers_cm-1": "40 48 88 97 131 191 229 232 232 275 408 561 570 597 666 708 870 913 954 974 997 1161 1281 1384 1411 1577 1740 1751 2982 3025 3038 3063 3135", "structure_Å": "Al1 0.00 0.00 1.89; C2 -0.21 0.15 3.85; H3 -0.15 -0.79 4.41; H4 0.50 0.89 4.24; C5 -1.59 0.67 3.68; H6 -2.40 -0.08 3.72; C7 -1.93 1.93 3.32; H8 -1.18 2.73 3.26; H9 -2.96 2.21 3.13; H10 0.92 1.76 1.57; H11 -1.29 -1.50 1.56; Al(s) 1.73 -1.22 -0.07; Al(s) -1.87 1.32 -0.04; Rh(s) 0.81 1.29 -0.01; Rh(s) -0.95 -1.19 -0.02"}, "run_times": ["a search for a fragment's poses with the learned potential PET-MAD (75 atoms): 499 s on 16 vCPUs (Intel Xeon).", "relaxations with a learned potential, and not DFT (75 atoms): 29 s on one shared H100.", "rev-vdW-DF2 relaxation of a slab, 6 runs (64 to 75 atoms): 21 to 238 s each on 16 vCPUs (AMD EPYC, Intel Xeon).", "rev-vdW-DF2 single point on a slab, with a search for lower electronic states, 3 runs (64 to 75 atoms): 12 to 163 s each on 16 vCPUs (AMD EPYC).", "r²SCAN+rVV10 single point on a slab, with a search for lower electronic states, 2 runs (64 to 75 atoms): 72 to 109 s each on 16 vCPUs (AMD EPYC).", "optB88-vdW single point on a slab, with a search for lower electronic states, 2 runs (64 to 75 atoms): 21 to 106 s each on 16 vCPUs (AMD EPYC).", "RPBE single point on a slab, with a search for lower electronic states, 2 runs (64 to 75 atoms): 18 to 21 s each on 16 vCPUs (AMD EPYC).", "rev-vdW-DF2 force constants of an adsorbate by finite differences in the DFT code, 2 runs (75 atoms): 244 to 744 s each on 16 vCPUs (AMD EPYC, Intel Xeon)."]}